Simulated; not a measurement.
{"formula": "TiNi15Ge4", "space_group": "P4/mmm", "property": "relaxed structure and formation energy", "method": {"name": "r²SCAN", "program": "dft", "known_error": "On alloys and other crystals with few anions or none in our tests, it missed measured formation enthalpies by 0.05 eV per atom and volumes by 1.5% on average. Its competing phases and elements may have used any of our builds. Put on one zero, their energies agreed within 0.13 meV per atom in nine of ten, but about one magnetic run in fifty ended in another state."}, "notes": ["A learned potential took the relaxation's first steps, and DFT finished it. No distortion of lower symmetry was looked for, except any that an order of spins or orbitals brings, so the crystal may be unstable against one.", "The hull is built from a list of measured and predicted phases of these elements, in the same method. Most of those were relaxed by a learned potential and then loosely by DFT, which in a few left the potential's cell as it was.", "In our tests the cohesive energies of 22 transition metals missed by 0.4 eV per atom on average, and a compound carries its elements' errors in proportion.", "The states at the Fermi level are averaged over about 0.1 eV.", "A label such as Ni1 counts that element's sites, in the structure's order.", "The formation energy is relative to ω-Ti (lower in r²SCAN than its usual form), ferromagnetic fcc Ni and diamond Ge.", "Our list of phases has no other structure of this formula, so none was compared."], "structure": {"cell": {"a": 3.544, "c": 17.666}, "sites": [["Ti", "1a", 0, 0, 0], ["Ni", "1c", 0.5, 0.5, 0], ["Ni", "2e", 0, 0.5, 0.5], ["Ni", "2h", 0.5, 0.5, 0.2014], ["Ni", "2h", 0.5, 0.5, 0.4002], ["Ni", "4i", 0, 0.5, 0.1013], ["Ni", "4i", 0, 0.5, 0.3005], ["Ge", "2g", 0, 0, 0.201], ["Ge", "2g", 0, 0, 0.4004]], "relaxed_in": "r²SCAN", "before_relaxation": {"source": "a calculated one from the Alexandria database", "space_group": "P4/mmm", "cell": {"a": 3.588, "c": 17.859}, "sites": [["Ti", "1a", 0, 0, 0], ["Ni", "1c", 0.5, 0.5, 0], ["Ni", "2e", 0, 0.5, 0.5], ["Ni", "2h", 0.5, 0.5, 0.201], ["Ni", "2h", 0.5, 0.5, 0.4], ["Ni", "4i", 0, 0.5, 0.1008], ["Ni", "4i", 0, 0.5, 0.3003], ["Ge", "2g", 0, 0, 0.2009], ["Ge", "2g", 0, 0, 0.4004]]}}, "values": {"formation_energy_eV_per_atom": -0.287, "energy_above_hull_meV_per_atom": 1, "cohesive_energy_eV_per_atom": 4.79, "band_gap_eV": 0.0, "states_at_fermi_level_per_eV_per_atom": 0.5, "unenhanced_sommerfeld_coefficient_mJ_per_K2_per_mol_of_atoms": 1.18, "density_g_per_cm3": 9.12, "volume_Å3_per_atom": 11.09, "magnetic_order": "none", "dimensions_of_bonding": 3, "is_polar": false, "nearest_neighbours_Å": {"Ni–Ni": 2.49, "Ni–Ge": 2.5, "Ti–Ni": 2.51}, "neighbours": {"Ti": "12 Ni (4 at 2.51 and 8 at 2.52 Å) [cuboctahedron]", "Ni1": "4 Ti at 2.51 Å and 8 Ni at 2.52 Å [cuboctahedron]", "Ni2, Ni3, Ni4 and Ni6": "4 Ge at 2.50 to 2.51 Å and 8 Ni at 2.49 to 2.51 Å [cuboctahedron]", "Ni5": "2 Ge at 2.50 Å, 8 Ni (2 at 2.50, 4 at 2.51 and 2 at 2.52 Å) and 2 Ti at 2.52 Å [cuboctahedron]", "Ge1 and Ge2": "12 Ni at 2.50 to 2.51 Å [cuboctahedron]"}, "shortest_distances_of_other_pairs_Å": {"Ge–Ge": 3.52, "Ti–Ti": 3.54, "Ti–Ge": 3.55}, "lowest_mixture_of_other_formulas": [{"formula": "Ni3Ge", "space_group": "Pm-3m", "share_of_atoms": 0.8, "formation_energy_eV_per_atom": -0.244, "structure_is_from": "the Materials Project"}, {"formula": "TiNi3", "space_group": "P6_3/mmc", "share_of_atoms": 0.2, "formation_energy_eV_per_atom": -0.465, "structure_is_from": "the Materials Project"}], "energy_above_that_mixture_meV_per_atom": 1}, "notes_on_the_results": {"notes": ["The relaxed crystal is itself among the listed phases, one from Alexandria.", "Weak moments appear on a coarse mesh of k-points, but the finest leaves only a net 0.18 μB in its cell of 20 atoms, which counts as a trace."]}, "run_times": {"relaxation_and_ground_state": ["The learned potential PET-OMat, first guess at the structure, which DFT may not use (20 atoms): 8 s on 4 vCPUs (AMD EPYC).", "r²SCAN single point, 11 runs (20 atoms): from 20 s to 2.2 min (both of those: 144 k-points, spin-polarised, light settings) on 4 vCPUs (Intel Xeon), summing to 13 min.", "r²SCAN single point, 4 runs (20 atoms): from 39 s (1,014 k-points) to 59 s (144 k-points, spin-polarised, light settings) on 16 vCPUs, summing to 3.3 min.", "r²SCAN relaxation (20 atoms, 256 k-points, spin-polarised, 6 steps): 60 s on 16 vCPUs (Intel Xeon).", "r²SCAN single point with band energies (20 atoms, 256 k-points, bands at 130 k-points): 21 s on 16 vCPUs (Intel Xeon).", "Together these used 2.1 vCPU-hours."]}}